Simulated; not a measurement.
{"formula": "BaBiZnF7", "space_group": "P2_1/c", "property": "effective masses", "method": {"name": "r²SCAN without spin–orbit coupling or phonons, as the bare bands' conductivity masses, averaged over each edge's carriers at 300 K", "program": "The DFT code and BoltzTraP2 26.3.1"}, "notes": ["A carrier's mass is the harmonic mean over directions.", "The distance to the next band is the least at one k-point, among the states within 0.1 eV of the edge.", "Spin–orbit coupling on its heavy atoms can change the masses markedly.", "Coordinates of k are in the reciprocal axes of the conventional cell.", "The remaining notes are on the crystal's structure and ground state.", "Without spin–orbit coupling, the gap in r²SCAN of a compound of Pb, Bi or Po can be far wider than the real one, as it is in PbTe and Bi₂Te₃.", "With spin–orbit coupling a gap in r²SCAN is usually too narrow, so it needn't be nearer the real one than the gap without."], "caution": "Some of these results are doubtful; see the notes after them.", "values": {"electron_mass_mₑ": 2.4, "electron_masses_by_direction_mₑ": {"at 3° from a": 1.3, "along b": 2.7, "at 3° from the normal to the ab plane": 7.0}, "electron_density_of_states_mass_mₑ": 3.9, "effective_density_of_conduction_states_at_300_K_per_cm3": 1.9e+20, "conduction_bottom_at": "zone-boundary point k = (0.5, 0.5, 0)", "distance_to_the_next_conduction_band_eV": 0.0, "hole_mass_mₑ": 9.6, "hole_masses_by_direction_mₑ": {"at 6° from c": 6.2, "along b": 8.7, "at 6° from the normal to the bc plane": 28}, "hole_density_of_states_mass_mₑ": 8.7, "effective_density_of_valence_states_at_300_K_per_cm3": 6.5e+20, "valence_top_at": "zone-boundary point k = (0.5, 0, 0)", "distance_to_the_next_valence_band_eV": 0.0}, "structure": {"cell": {"a": 5.613, "b": 10.948, "c": 9.645, "beta": 93.62}, "sites": [["Ba", "4e", 0.2501, 0.1564, 0.4725], ["Bi", "4e", 0.2265, 0.5766, 0.3635], ["Zn", "4e", 0.2892, 0.6485, 0.7107], ["F", "4e", 0.0158, 0.7436, 0.2755], ["F", "4e", 0.1064, 0.5172, 0.1516], ["F", "4e", 0.1481, 0.0048, 0.1135], ["F", "4e", 0.1812, 0.7289, 0.5294], ["F", "4e", 0.4057, 0.5513, 0.8664], ["F", "4e", 0.4169, 0.1142, 0.9089], ["F", "4e", 0.4997, 0.7059, 0.2761]], "relaxed_in": "r²SCAN", "starting_structure": "a calculated one from the Alexandria database"}, "ground_state": {"method": "r²SCAN", "program": "dft", "energy_above_hull_meV_per_atom": 31, "magnetic_order": "none"}, "notes_on_the_results": {"notes": ["Two bands meet at the conduction bottom, to within 5 meV.", "The remaining notes are on the crystal's structure and ground state.", "The ground state's band edges weren't searched for again with spin–orbit coupling, so its gap with that may be too wide."], "on_the_method": {"known_error": "We have no test on bands as narrow as its holes', whose masses depend strongly on the functional, and whose real carriers often hop as small polarons."}}, "run_times": {"this_property": ["r²SCAN single point with band energies, 6 runs (40 atoms, 20 k-points): from 10 s (bands at 1 k-point) to 2.1 min (bands at 320 k-points) on 16 vCPUs (AMD EPYC), summing to 6.9 min.", "BoltzTraP2, band interpolation and Boltzmann transport (40 atoms, 12 bands, 409 irreducible k-points): 5 s on 4 vCPUs (AMD EPYC).", "Together these used 1.9 vCPU-hours."]}}